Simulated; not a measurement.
{"formula": "SrLu2O4", "space_group": "Pnma", "property": "point defect", "of": {"defect": "interstitial O"}, "method": {"name": "r²SCAN supercell at one k-point, searched from several starting structures in PBEsol, corrected for its size, and set against HSE06's band edges", "program": "VASP 6.6.1, with our DFT code for the band edges and the permittivity, and pydefect 0.10.1 for the correction"}, "notes": ["Charges from 0 to −2 were calculated, in a supercell of 84 atoms whose images lie 10.0 Å apart. There, at one mean-value k-point, away from Γ, VASP relaxed nine defect structures with PBEsol, and then, with r²SCAN, the best at each charge that the defect held. A relaxation stops, often at its first step in the second functional, once it is predicted to gain under 4 meV more in the first or 8 meV in the second, and that gain is counted. One that runs out of steps may have up to 50 meV left. The size correction (after Kumagai and Oba) uses a static permittivity of 15.9 to 17.7 by axis.", "Each charge's spin was chosen at a k-point that splits degenerate levels, and in PBEsol unless another came close there, so a higher one may be the true one. Only its likeliest places were calculated, so a lower one may have been missed. Only the nearest neighbours are listed, so longer bonds may be left out.", "The remaining notes are on the crystal's structure and ground state.", "The gap in r²SCAN is typically 20 to 30% too narrow, by our tests."], "caution": "Some of these results are doubtful; see the notes after them.", "structure": {"cell": {"a": 9.965, "b": 3.331, "c": 11.73}, "sites": [["Sr", "4c", 0.2462, 0.25, 0.1508], ["Lu", "4c", 0.0739, 0.25, 0.3883], ["Lu", "4c", 0.0786, 0.25, 0.8912], ["O", "4c", 0.0757, 0.25, 0.5762], ["O", "4c", 0.2902, 0.25, 0.8306], ["O", "4c", 0.3776, 0.25, 0.521], ["O", "4c", 0.4816, 0.25, 0.2832]], "relaxed_in": "r²SCAN", "starting_structure": "a calculated one from the Open Quantum Materials Database"}, "values": {"stable_charges": null, "transition_levels": null, "formation_energy_with_fermi_level_at_valence_band_top_eV": null, "formation_energy_with_fermi_level_in_mid_gap_eV": null}, "ground_state": {"method": "r²SCAN", "program": "our DFT code", "energy_above_hull_meV_per_atom": 0, "magnetic_order": "none"}, "notes_on_the_results": {"notes": ["The band edges are HSE06's, by our DFT code, 5.3 eV apart. Aligned by the mean electrostatic potential, HSE06's valence-band top lies 0.94 eV below r²SCAN's, and its conduction-band bottom 0.30 eV above r²SCAN's, whose gap is 4.06 eV with the supercell's settings. Unless it is said below, a deep level stays put while those edges move, so its depth changes by that edge's shift.", "The defect's levels aren't settled, since r²SCAN puts Lu's 4f levels so high that they make much of the valence-band top, and would take a hole that belongs elsewhere.", "What follows is what came out all the same, and none of it is settled. As the Fermi level rises through the gap, the defect's charge goes from 0 to −1, then −2. (0/−1) lies 2.23 eV above the valence-band top and 3.07 eV below the conduction-band bottom. (−1/−2) lies 2.69 eV above the valence-band top and 2.62 eV below the conduction-band bottom.", "At a charge of −2, it has 3 Lu at 2.16 Å, 1 Sr at 2.25 Å and 3 O at 2.32 to 2.59 Å. At a charge of −1, with one unpaired electron and 89% of the atoms' spin on two O, it has 1 O at 2.00 Å, 3 Lu at 2.19 Å and 1 Sr at 2.38 Å. At a charge of 0, it has 1 O at 1.50 Å.", "Formation energy, not settled: 1.51 eV with the Fermi level in mid-gap (1.93 eV at the valence-band top and −3.76 eV at the conduction-band bottom), under the conditions of growth that favour the defect most, with a chemical potential, counted from the element at 0 K, of −1.10 eV for O, in equilibrium with O₂ gas at 1000 K and 1 bar. Under the conditions that favour it least, it costs 5.04 eV more. Where the energy is below zero, the defect would form until it had moved the Fermi level.", "At a charge of −2 the defect can capture a hole from the valence-band top, which frees 2.69 eV. Its luminescence isn't settled, since its levels aren't, so these numbers are only for information. The atoms then move, by 3.4 amu^½ Å in mass-weighted distance, and give 1.24 eV to phonons, so the emission peaks at 1.45 eV. Of that relaxation, 0.36 eV is the correction for the cell's size, mostly for the ions' polarisation beyond it. The motion and its forces are only those within the cell. By the forces that set off that motion, the phonons' mean energy is 46 meV, and so the Huang–Rhys factor is 27. That makes the band 0.56 eV wide at half its height in the cold, and 0.67 eV at 300 K. The two states' parabolas cross 0.42 eV up, which is the classical barrier to capture without light. Any error in HSE06's gap passes into these energies.", "No run was made at a positive charge, since the search stops where PBEsol shows no level of the defect's own for more holes, so such a state isn't ruled out.", "The remaining notes are on the crystal's structure and ground state.", "Learned potentials relaxed some other structures of this formula and put them higher, and DFT didn't calculate them, so one may still be lower."], "on_the_method": {"known_error": "This sort of defect wasn't checked systematically, but donors' levels deeper than 0.1 eV were 0.4 eV from measured ones on average, and anion vacancies' 0.6 eV; formation energies were 0.5 eV off for Schottky and Frenkel pairs, nearly all in halides, and a like calculation of neutral oxygen vacancies was 0.8 eV off."}}, "run_times": {"this_property": ["Our DFT code, r²SCAN single point (28 atoms, 24 k-points): 17 s on 4 vCPUs (AMD EPYC).", "Our DFT code, HSE06 single point (28 atoms, 12 k-points): 86 s on 16 vCPUs (AMD EPYC).", "Our DFT code, r²SCAN single point with band energies (28 atoms, 48 k-points, bands at 4 k-points): 30 s on 4 vCPUs (AMD EPYC).", "Our DFT code, r²SCAN DFPT Γ-point phonons, permittivity and Born charges with their ground state (28 atoms, 24 k-points, further k-points of its own for the field's response): 2.2 min on 16 vCPUs (AMD EPYC).", "pydefect, finite-size charge corrections, 8 runs: 2 to 3 s each on 4 vCPUs, summing to 20 s.", "Its runs, timed or not, include those on the perfect crystal, and any on an element, but not those behind its hull of competing phases."]}}